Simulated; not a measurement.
{"formula": "KB5O7(OH)2", "space_group": "P2_1/c", "property": "refractive index and optical absorption", "method": {"name": "r²SCAN by independent particles, moved to HSE06's gap, without excitons, local fields, phonons or spin–orbit coupling", "program": "dft", "known_error": "In our tests on 54 crystals with direct gaps over 1.2 eV, it missed the refractive index measured below the gap by 3% on average, while Abbe numbers were about a quarter too high, and absorption near the edge was often only half the measured."}, "notes": ["The onsets share the error of HSE06's gap. In our tests on 19 crystals other than halides to which it gave over 6 eV, HSE06 missed the measured gap, mostly an edge of absorption, by 0.65 eV on average, and was usually too narrow.", "The remaining notes are on the crystal's structure and ground state.", "The gap in r²SCAN is typically 20 to 30% too narrow, by our tests."], "values": {"refractive_index_at_long_wavelengths": 1.51, "electronic_permittivity": 2.28, "refractive_index_at_589_nm": 1.52, "refractive_index_at_589_nm_by_polarisation": {"at 4° from a": 1.49, "along b": 1.51, "nearly perpendicular to the ab plane": 1.56}, "birefringence_at_long_wavelengths": 0.062, "birefringence_at_589_nm": 0.064, "abbe_number": 83, "onset_of_direct_absorption_at_1_per_μm_eV": 8.17, "onset_above_band_gap_eV": 0.49, "onset_of_direct_absorption_at_10_per_μm_eV": 8.67, "direct_absorption_at_589_nm_per_μm": 0, "efficiency_of_an_ideal_solar_cell_0.5_μm_thick_by_direct_absorption_percent": 0.0}, "structure": {"cell": {"a": 7.676, "b": 9.05, "c": 12.277, "beta": 119.14}, "sites": [["K", "4e", 0.1517, 0.0761, 0.2654], ["H", "4e", 0.1929, 0.0895, 0.027], ["H", "4e", 0.4492, 0.5778, 0.6444], ["B", "4e", 0.0191, 0.7482, 0.536], ["B", "4e", 0.2587, 0.5634, 0.0751], ["B", "4e", 0.2785, 0.7028, 0.2533], ["B", "4e", 0.38, 0.6491, 0.4727], ["B", "4e", 0.4545, 0.1577, 0.5719], ["O", "4e", 0.0869, 0.7324, 0.6601], ["O", "4e", 0.0989, 0.6467, 0.9906], ["O", "4e", 0.1324, 0.1665, 0.0532], ["O", "4e", 0.2505, 0.6311, 0.3505], ["O", "4e", 0.3154, 0.0466, 0.5208], ["O", "4e", 0.3516, 0.5912, 0.198], ["O", "4e", 0.3572, 0.5623, 0.5565], ["O", "4e", 0.4242, 0.6748, 0.805], ["O", "4e", 0.4685, 0.2467, 0.4842]], "relaxed_in": "r²SCAN", "starting_structure": "a measured one from the Crystallography Open Database"}, "ground_state": {"method": "r²SCAN", "program": "dft", "energy_above_hull_meV_per_atom": 0, "magnetic_order": "none"}, "notes_on_the_results": {"notes": ["Every transition is moved up by 1.12 eV, which makes the least direct gap 7.77 eV, as in HSE06. The band gap in HSE06 is 7.68 eV, and without phonons nothing is absorbed between the two.", "The transition across r²SCAN's least direct gap, at Γ, is forbidden or nearly so: its Kane energy 2|p|²/m is under 0.01 eV. The first transition at that point whose mean Kane energy is 1 eV or more lies 1.20 eV higher.", "Direct absorption that is under 1 per μm, but can still matter in a thick piece, begins at the least direct gap of 7.77 eV.", "Some polarisation reaches 1 per μm at 8.10 eV, and at 8.53 eV all of them do, a spread of 0.43 eV. The first polarisation lies along b and the last nearly perpendicular to the ab plane, 90° apart.", "Up to 15 eV, the mean ε₂, smoothed by 0.1 eV, has peaks of 2.1 at 9.8 eV and 2.4 at 11.1 eV."]}, "run_times": {"this_property": ["HSE06 single point with band energies (68 atoms, 12 k-points, bands at 6 k-points): 33 s on 32 vCPUs (AMD EPYC).", "r²SCAN single point with independent-particle optics (68 atoms, 24 k-points, 356 bands, k·p interpolation between the k-points): 59 s on 16 vCPUs (AMD EPYC).", "r²SCAN single point with independent-particle optics (68 atoms, 24 k-points, 1 k-point for the optics, 133 empty bands): 33 s on 16 vCPUs (AMD EPYC).", "Together these used 42 vCPU-minutes."]}}